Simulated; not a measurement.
{"formula": "NiCo3Cr8S16", "space_group": "R3m", "property": "Bader charges", "method": {"name": "r²SCAN, with Bader's analysis of the density", "program": "our DFT code", "known_error": "In our tests on over 100 crystals, our DFT code's and VASP's mean charges of an element differed by 0.01 e in the median, and by about 0.3 e at most, in perchlorates, where our DFT code's match a calculation with all the electrons."}, "notes": ["A Bader charge is not an oxidation state: in a salt it's usually smaller, and in an alloy it also counts how the atoms share the space.", "Our own script averages the atoms' charges, and gives any maximum of the density on a bond between two like atoms of a non-metal or metalloid to those atoms.", "The remaining notes are on the crystal's structure and ground state.", "r²SCAN's large moments can open a gap in a chalcogenide or pnictide of Fe, Co or Ni that is really a metal, as FeSe is, though a real gap may also be over twice as wide.", "r²SCAN can choose the wrong magnetic order, or give one to a crystal that really has none."], "caution": "The crystal's structure or ground state is in some doubt; see the notes after the results.", "structure": {"cell": {"a": 6.99, "c": 34.375}, "sites": [["Ni", "3a", 0, 0, -0.001], ["Co", "3a", 0, 0, 0.1249], ["Co", "3a", 0, 0, 0.5], ["Co", "3a", 0, 0, 0.6249], ["Cr", "3a", 0, 0, 0.3139], ["Cr", "3a", 0, 0, 0.8124], ["Cr", "9b", 0.1657, 0.8343, 0.3959], ["Cr", "9b", 0.1671, 0.8329, 0.8957], ["S", "3a", 0, 0, 0.1911], ["S", "3a", 0, 0, 0.4337], ["S", "3a", 0, 0, 0.6913], ["S", "3a", 0, 0, 0.9328], ["S", "9b", 0.1551, 0.8449, 0.2699], ["S", "9b", 0.1556, 0.8444, 0.7695], ["S", "9b", 0.1738, 0.8262, 0.0231], ["S", "9b", 0.1771, 0.8229, 0.5221]], "relaxed_in": "r²SCAN", "starting_structure": "a calculated one from the Alexandria database"}, "values": {"mean_charges_e": {"Ni": 0.84, "Co": 0.95, "Cr": 1.41, "S": -0.94}, "mean_basin_volumes_Å3": {"Ni": 13.1, "Co": 13.0, "Cr": 9.5, "S": 22.3}}, "ground_state": {"method": "r²SCAN", "program": "our DFT code", "energy_above_hull_meV_per_atom": 5, "magnetic_order": "antiferromagnetic", "kind_of_order_is_decided_in_this_method": false}, "notes_on_the_results": {"notes": ["The remaining notes are on the crystal's structure and ground state.", "The magnetic order is undecided, since the lowest states are too close to rank with confidence."]}, "run_times": {"this_property": ["Our DFT code, r²SCAN single point with Bader charges (56 atoms, 49 k-points, spin-polarised): 2.1 min on 16 vCPUs (AMD EPYC)."]}}